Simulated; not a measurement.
{"formula": "MgAg6Zn", "space_group": "P-6m2", "property": "optical response and colour of a metal", "method": {"name": "r²SCAN", "program": "dft", "known_error": "In our tests on 21 metals, its reflectance near 633 nm missed the measured one by 4 percentage points in the median, but by 19 to 28 in copper, TiN and AuAl₂, and in an earlier test by 38 in VN."}, "notes": ["The spectrum is that of independent particles, without local fields or spin–orbit coupling. The free electrons' damping isn't calculated, but taken as 0.1 eV. The transitions between bands are smeared by 0.1 eV, and their lifetimes, which would smooth peaks and dips, are left out.", "A reflectance is a flat surface's at normal incidence, and the colour is that of its mirror reflection in daylight. They and ε are means over polarisations. The film is free-standing and has that mean ε, and the sunlight is AM1.5G. The sphere is far smaller than the wavelength, and a value for a range is a mean over photon energy.", "r²SCAN puts the filled d bands of Ag too high, so any transitions from them begin too low, in a true metal by some tenths of an eV.", "The lowest plasmon is taken as the first energy at which ε₁ rises through zero with an ε₂ under 2, or under 5 if that zero is sharp. The strongest peak of energy loss can lie far higher."], "values": {"unscreened_plasma_energy_of_free_electrons_eV": 7.76, "least_unscreened_plasma_energy_over_polarisations_eV": 7.3, "polarisation_of_plasmon_and_onset": "along c", "lowest_plasmon_eV": 7.74, "interband_onset_eV": null, "reflectance_percent": {"450 nm": 80, "550 nm": 92, "633 nm": 93, "650 nm": 93}, "permittivity_at_633_nm": {"ε1": -22, "ε2": 4.3}, "interband_ε2": {"0.5 eV": 32, "0.75 eV": 20, "1 eV": 37, "1.25 eV": 23, "1.5 eV": 11, "2 eV": 3.2, "3 eV": 2.2, "5 eV": 3.8}, "plasmonic_quality_−ε1/ε2_at_633_nm": 5.2, "colour_CIELAB": {"L*": 96, "a*": -1, "b*": 7, "C*": 7}, "sunlight_absorbed_by_an_opaque_piece_percent": 11, "daylight_through_a_10_nm_film_percent": 44, "width_of_hyperbolic_range_eV": 0.0, "absorption_of_a_small_sphere_in_water_um2_per_um3": {"400 to 700 nm": 21, "700 to 1350 nm": 1.0}, "mean_interband_ε2_from_800_to_2500_nm": 24}, "structure": {"cell": {"a": 5.776, "c": 4.689}, "sites": [["Mg", "1a", 0, 0, 0], ["Ag", "3j", 0.4978, 0.5022, 0], ["Ag", "3k", 0.8334, 0.1666, 0.5], ["Zn", "1d", "1/3", "2/3", 0.5]], "relaxed_in": "r²SCAN", "starting_structure": "a calculated one from the Open Quantum Materials Database"}, "ground_state": {"method": "r²SCAN", "program": "dft", "energy_above_hull_meV_per_atom": 17, "magnetic_order": "none"}, "notes_on_the_results": {"notes": ["The free electrons' plasma energy is 7.76 eV (7.3 across c and 8.6 along c). The plasmon is given for light polarised along c, where the crystal conducts best. With the transitions between bands, the lowest plasmon lies at 7.74 eV, where that polarisation's ε₁ rises through zero and ε₂, with the free electrons' part, is 1.7. By axis, the lowest plasmons are: 7.39 eV across c and 7.74 eV along c.", "Up to 8 eV, the mean ε₂ of the transitions between bands has local peaks of 38 at 1.0 eV and 3.9 at 4.9 eV. For light polarised along c, the ε₂ of the transitions between bands is already over 1 at 0.3 eV, the lowest energy that is looked at, so no onset is given. But it falls under 1 higher up. Counting only energies below 5 eV, it stays there longest from 1.55 eV, and that stretch ends at 2.29 eV. A clear window, in which it stays under 1 just above the plasmon, is looked for only where the plasmon lies under 5 eV.", "At 633 nm, depending on the polarisation, it reflects 92% across c and 96% along c, a contrast of 4 points.", "Between 0.5 and 5 eV, a small sphere of it in water absorbs with its most prominent peak at 3.41 eV, where its cross-section for each volume is 169 μm² per μm³ and ε is −3.5 + 1.7i for the polarisation that absorbs most. The sphere's plasmon needs ε₁ near −3.5 and a small ε₂.", "From 7.40 eV to 7.74 eV, ε₁ is negative for one polarisation and positive for another. But to count as hyperbolic it has to be larger in size than ε₂ in both, and no such range is 0.05 eV wide. Within that stretch it comes nearest at 7.56 eV, where ε is 0.20 + 1.7i across c and −0.22 + 2.0i along c."]}, "run_times": {"this_property": ["r²SCAN single point with independent-particle optics (8 atoms, 576 k-points, 110 bands, k·p interpolation between the k-points): 2.1 min on 4 vCPUs (Intel Xeon)."]}}